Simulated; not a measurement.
{"formula": "WSe2", "space_group": "P6_3/mmc", "property": "relaxed structure and ground state", "method": {"name": "optB86b-vdW", "program": "VASP 6.6.1", "in_general": "The crystal is relaxed with density functional theory in VASP, a plane-wave PAW code, using optB86b-vdW, a nonlocal van der Waals functional, with spin. DFT starts from a learned potential's guess (PET-MAD or PET-OMat) where that lies near the starting structure, and from the starting structure too where the guess goes far. A few collinear magnetic orders are tried wherever a moment survives, and the relaxation keeps the starting symmetry unless such an order lowers it. All this is at 0 K, for perfectly ordered crystals, without zero-point energy, spin–orbit coupling or a Hubbard U. VASP gives the energies, forces and stresses, and our own optimiser moves the atoms and the cell, with the stress corrected for the finite cutoff."}, "values": {"volume_Å3_per_atom": 20.62, "density_g_per_cm3": 9.17, "formation_energy_eV_per_atom": -0.553, "band_gap_eV": 0.97, "least_direct_gap_eV": 1.52, "magnetic_order": "none"}, "structure": {"cell": {"a": 3.3, "c": 13.121}, "sites": [["W", "2c", "1/3", "2/3", 0.25], ["Se", "4f", "1/3", "2/3", 0.6215]], "relaxed_in": "optB86b-vdW", "starting_structure": "a measured one from the Crystallography Open Database", "before_relaxation": {"space_group": "P6_3/mmc", "cell": {"a": 3.282, "c": 12.96}, "sites": [["W", "2c", "1/3", "2/3", 0.25], ["Se", "4f", "1/3", "2/3", 0.6211]]}}, "measured": ["Measured at an unlisted temperature: a = 3.282 Å and c = 12.960 Å (Schutte et al., Journal of Solid State Chemistry, 1987; COD 9012193). The relaxed volume is 2.4% larger. In the measured cell, the relaxed fractional coordinates put every atom within 0.01 Å of its measured place."], "notes_on_the_results": {"notes": ["Relaxed WSe₂: space group P6_3/mmc, 6 atoms in the primitive cell, 20.62 Å³ per atom, 9.17 g/cm³", "Neighbours: W has 6 Se at 2.54 Å and 6 W at 3.30 Å [WSe₆ trigonal prism]. Se has 3 W at 2.54 Å.", "The strongest bonds, judged by their lengths, form layers, and the shortest contact between those is Se–Se at 3.71 Å.", "Formation energy: −0.553 eV per atom, from bcc W (space group Im-3m) and trigonal Se (space group P3_121).", "Magnetism: no moments survive from a start with parallel spins.", "Band gap (optB86b-vdW): 0.97 eV, indirect, from Γ to a point near k = (0.18, 0.18, 0). The least direct gap is 1.52 eV, at K. Here k is in the reciprocal axes of the conventional cell."]}, "run_times": {"this_calculation": ["VASP, optB86b-vdW single point (6 atoms, 72 k-points, spin-polarised, light settings): 24 s on 16 vCPUs (AMD EPYC).", "The learned potential PET-OMat, finite-difference Hessian to precondition DFT's relaxation, 3 runs (6 atoms): 8 to 10 s each on 4 vCPUs (AMD EPYC), summing to 26 s.", "VASP, optB86b-vdW relaxation, 3 runs (6 atoms): from 57 s (98 k-points, 3 steps) to 2.2 min (72 k-points, 6 steps) on 16 vCPUs, summing to 4.4 min.", "VASP, optB86b-vdW single point with band energies (6 atoms, 98 k-points, bands at 88 k-points): 47 s on 16 vCPUs (Intel Xeon).", "Together these used 92 vCPU-minutes."]}}